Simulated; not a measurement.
{"formula": "Bi2TeO6", "space_group": "P2_1/c", "property": "orbital make-up of the electronic states", "method": {"name": "r²SCAN, with Löwdin's projections of the states", "program": "our DFT code", "known_error": "In our tests on 61 crystals, our DFT code and VASP agreed within 0.05 eV on a centre and 1 point on a share nine times in ten, but another choice of orbitals often changes a share by 10 to 60% of itself, and typically moves a centre by 0.1 eV, or by 0.3 for an early metal's d and 0.7 for a metal's p."}, "notes": ["Our DFT code projects the states on free atoms' orbitals, made orthogonal by Löwdin's method, and our own script averages over energy, so counts and shares are approximate.", "A shell's centre is the mean energy of the middle 80% of its filled states, over all its element's atoms, and its marks are the means around their 10% and 90% points. Its count includes its share of the bonds, so a formally empty shell has one too.", "What a shell has below the lowest energy that is counted, as in the 2s bands of N, O and F, is left out, so its count can be short.", "Energies are from the valence-band top, and states are counted down to −12 eV, or −17 for Bi 6s and Te 5s. A shell may have gaps between its marks, so its centre is a mean and needn't be a level. Weight in a distant band can pull a mark far out, and the centre too.", "The shares of the highest filled and the lowest empty state are means over any states that are degenerate with them. Those within 0.3 eV can differ, since a flatter band nearby can outweigh that state.", "The rest of the states lies in shells that aren't named, such as most elements' outer s, or in no orbital, as between the atoms.", "These states are calculated without spin–orbit coupling, which would split Bi 6p and Te 5p.", "The remaining notes are on the crystal's structure and ground state.", "With spin–orbit coupling a gap in r²SCAN is usually too narrow, so it needn't be nearer the real one than the gap without."], "caution": "The crystal's structure or ground state is in some doubt; see the notes after the results.", "values": {"filled_shells": {"Bi 6s": {"electrons_per_atom": 1.8, "centre_eV": -7.74, "lower_mark_eV": -9.8, "upper_mark_eV": -0.8}, "Bi 6p": {"electrons_per_atom": 1.3, "centre_eV": -3.02, "lower_mark_eV": -5.3, "upper_mark_eV": -1.0}, "Te 5s": {"electrons_per_atom": 0.7, "centre_eV": -9.08, "lower_mark_eV": -10.2, "upper_mark_eV": -7.4}, "Te 5p": {"electrons_per_atom": 1.2, "centre_eV": -5.01, "lower_mark_eV": -5.7, "upper_mark_eV": -3.9}, "O 2p": {"electrons_per_atom": 5.0, "centre_eV": -2.15, "lower_mark_eV": -5.8, "upper_mark_eV": -0.4}}, "shares_within_0.3_eV_of_the_valence_band_top_percent": {"O 2p": 87, "Bi 6s": 7, "Bi 6p": 3, "the rest": 2}, "shares_within_0.3_eV_of_the_conduction_band_bottom_percent": {"Bi 6p": 52, "O 2p": 23, "Te 5s": 10, "Te 5p": 1, "Bi 6s": 1, "the rest": 13}, "shares_of_the_highest_filled_state_percent": {"O 2p": 84, "Bi 6s": 9, "Bi 6p": 5, "the rest": 2}, "shares_of_the_lowest_empty_state_percent": {"Bi 6p": 50, "O 2p": 24, "Te 5s": 12, "Te 5p": 1, "the rest": 14}}, "structure": {"cell": {"a": 5.453, "b": 6.813, "c": 9.426, "beta": 123.48}, "sites": [["Bi", "4e", 0.2901, 0.1055, 0.7693], ["Te", "2a", 0, 0, 0], ["O", "4e", 0.1354, 0.0913, 0.2248], ["O", "4e", 0.2648, 0.7799, 0.0977], ["O", "4e", 0.3117, 0.1455, 0.0067]], "relaxed_in": "r²SCAN", "starting_structure": "a calculated one from the Open Quantum Materials Database"}, "ground_state": {"method": "r²SCAN", "program": "our DFT code", "energy_above_hull_meV_per_atom": 27, "magnetic_order": "none"}, "notes_on_the_results": {"notes": ["The remaining notes are on the crystal's structure and ground state.", "The crystal's relaxation moved far from the starting structure.", "The crystal lies 27 meV per atom above another structure of this formula, one from our own calculations in space group P2_1/c too but with its atoms arranged differently.", "Another structure of this formula, one from the Materials Project in space group Cmce, lies 19 meV per atom below the crystal.", "Without spin–orbit coupling, a wide gap in r²SCAN of an oxide of Bi is typically within about 10% of the measured edge of absorption."]}, "run_times": {"this_property": ["Our DFT code, r²SCAN single point with density of states (18 atoms, 80 k-points, 560-point k-mesh for the density of states): 34 s on 16 vCPUs (AMD EPYC)."]}}